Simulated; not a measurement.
{"formula": "Hf3Mo2Pt", "space_group": "P-3m1", "property": "optical response and colour of a metal", "method": {"name": "r²SCAN", "program": "dft", "known_error": "In our tests on 21 metals, its reflectance near 633 nm missed the measured one by 4 percentage points in the median, but by 19 to 28 in copper, TiN and AuAl₂, and in an earlier test by 38 in VN."}, "notes": ["The spectrum is that of independent particles, without local fields or spin–orbit coupling. The free electrons' damping isn't calculated, but taken as 0.1 eV. The transitions between bands are smeared by 0.1 eV, and their lifetimes, which would smooth peaks and dips, are left out.", "A reflectance is a flat surface's at normal incidence, and the colour is that of its mirror reflection in daylight. They and ε are means over polarisations. The film is free-standing and has that mean ε, and the sunlight is AM1.5G. The sphere is far smaller than the wavelength, and a value for a range is a mean over photon energy. The dip is the lowest clear local minimum from 390 to 750 nm, and its place is only rough.", "The lowest plasmon is taken as the first energy at which ε₁ rises through zero with an ε₂ under 2, or under 5 if that zero is sharp. The strongest peak of energy loss can lie far higher. Over 8 eV ε₁ often grazes zero, so the plasmon can be many eV wide, and another zero could have counted. Its energy hasn't been tested against measurement."], "values": {"unscreened_plasma_energy_of_free_electrons_eV": 4.53, "least_unscreened_plasma_energy_over_polarisations_eV": 4.17, "polarisation_of_plasmon_and_onset": "across c", "lowest_plasmon_eV": 13.88, "interband_onset_eV": null, "reflectance_percent": {"450 nm": 52, "550 nm": 58, "633 nm": 62, "650 nm": 61}, "permittivity_at_633_nm": {"ε1": -4.7, "ε2": 28}, "dip_in_reflectance": {"wavelength_nm": 390, "reflectance_percent": 47}, "interband_ε2": {"0.5 eV": 120, "0.75 eV": 46, "1 eV": 30, "1.25 eV": 33, "1.5 eV": 33, "2 eV": 26, "3 eV": 15, "5 eV": 11}, "plasmonic_quality_−ε1/ε2_at_633_nm": 0.17, "colour_CIELAB": {"L*": 81, "a*": 0, "b*": 6, "C*": 6}, "sunlight_absorbed_by_an_opaque_piece_percent": 38, "daylight_through_a_10_nm_film_percent": 20, "width_of_hyperbolic_range_eV": 0.0, "absorption_of_a_small_sphere_in_water_um2_per_um3": {"400 to 700 nm": 14, "700 to 1350 nm": 4.4}, "mean_interband_ε2_from_800_to_2500_nm": 45}, "structure": {"cell": {"a": 4.672, "c": 5.68}, "sites": [["Hf", "1a", 0, 0, 0], ["Hf", "2d", "1/3", "2/3", 0.3293], ["Mo", "2d", "1/3", "2/3", 0.8363], ["Pt", "1b", 0, 0, 0.5]], "relaxed_in": "r²SCAN", "starting_structure": "a calculated one from the Alexandria database"}, "ground_state": {"method": "r²SCAN", "program": "dft", "energy_above_hull_meV_per_atom": 64, "magnetic_order": "none"}, "notes_on_the_results": {"notes": ["The free electrons' plasma energy is 4.53 eV (4.7 across c and 4.2 along c). The plasmon is given for light polarised across c, where the crystal conducts best. That polarisation's ε₁ first rises through zero at 2.93 eV, but with an ε₂ of 15 that is too damped to count as a plasmon. The lowest zero that is sharp, or has little loss, is the plasmon at 13.88 eV.", "For light polarised across c, the ε₂ of the transitions between bands is already over 1 at 0.3 eV, the lowest energy that is looked at, so no onset is given. A clear window, in which it stays under 1 just above the plasmon, is looked for only where the plasmon lies under 5 eV.", "At 633 nm, depending on the polarisation, it reflects 61% across c and 64% along c, a contrast of 4 points by the unrounded values.", "The absorption of a small sphere of it in water has no strong, clear peak between 0.5 and 5 eV, but rises to 48 μm² per μm³ by 5 eV. The sphere's plasmon needs ε₁ near −3.5 and a small ε₂.", "From 1.14 eV to 1.37 eV, ε₁ is negative for one polarisation and positive for another, and that is the widest of several such stretches. But to count as hyperbolic it has to be larger in size than ε₂ in both, and no such range is 0.05 eV wide. Within that stretch it comes nearest at 1.18 eV, where ε is −4.0 + 32i across c and 4.4 + 32i along c."]}, "run_times": {"this_property": ["r²SCAN single point with independent-particle optics (6 atoms, 648 k-points, 126 bands, k·p interpolation between the k-points): 86 s on 4 vCPUs (AMD EPYC)."]}}